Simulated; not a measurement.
{"formula": "Cs2PuCl4", "space_group": "I4/mmm", "property": "relaxed structure and formation energy", "method": {"name": "r²SCAN+U (U = 1 eV on Pu)", "program": "dft", "known_error": "On 18 oxides and halides of Np and Pu in our tests, each left out of the fit of its elements' energies, it missed measured formation enthalpies by 0.04 eV per atom on average, but, partly against estimated enthalpies, it put some halides 0.05 to 0.27 too low."}, "notes": ["A learned potential took the relaxation's first steps, and DFT finished it. No distortion of lower symmetry was looked for, except any that an order of spins or orbitals brings, so the crystal may be unstable against one.", "The values with spin–orbit coupling rest on a further run, with no atom moved and the spins started along c. All the others leave it out.", "The hull is built from a list of measured and predicted phases of these elements, in the same method. Most of those were relaxed by a learned potential and then loosely by DFT, which in a few left the potential's cell as it was.", "The energies of the metals with a U, and of O₂, F₂ and Cl₂, each have a shift that is fitted to measured formation enthalpies.", "The density takes Pu's mass number as 244.", "A label such as Cl1 counts that element's sites, in the structure's order.", "The formation energy is relative to bcc Cs, Pu's fitted energy and Cl₂'s fitted energy.", "Our list of phases has no other structure of this formula, so none was compared.", "In our tests, r²SCAN+U put plutonium's dihalides, Pu₂Cl₅ and Pu₂Br₅ 40 to 110 meV per atom below mixtures of the metal and the trihalide. That is doubtful, since a study of the phase diagram of Pu and PuCl₃ found no lower chloride (Los Alamos report LADC-5728).", "The moments on plutonium are the spins alone, without the orbital moment, which opposes the spin and is usually as large or larger. The real moments on plutonium, and their order, may be quite different, or they may vanish. With five 5f electrons plutonium's real moment is about 1 μB at most, and with six it is zero, so a larger spin here doesn't mean a larger real moment.", "Plutonium has no stable isotope, so this crystal is radioactive.", "The formation energy isn't corrected for spin–orbit coupling.", "In our tests on NpO₂ and PuO₂, the gap in r²SCAN+U was 0.9 to 1.4 eV too narrow (against the measured gaps in McCleskey et al., J. Appl. Phys. 113, 013515, 2013).", "With spin–orbit coupling a gap in r²SCAN+U is usually too narrow, so it needn't be nearer the real one than the gap without.", "r²SCAN+U can choose the wrong magnetic order, or give one to a crystal that really has none."], "caution": "Some of these results are doubtful; see the notes after them.", "values": {"formation_energy_eV_per_atom": -2.267, "energy_above_hull_meV_per_atom": 17, "band_gap_eV": 0.21, "gap_is_direct": true, "least_direct_gap_eV": 0.21, "density_g_per_cm3": 3.95, "volume_Å3_per_atom": 39.17, "magnetic_order": "ferromagnetic", "kind_of_order_is_decided_in_this_method": false, "net_moment_μB_per_formula_unit": 6.0, "band_gap_with_spin_orbit_eV": 0.0, "dimensions_of_bonding": 3, "is_polar": false, "nearest_neighbours_Å": {"Pu–Cl": 2.81, "Cs–Cl": 3.41}, "neighbours": {"Cs": "9 Cl (1 at 3.41, 4 at 3.71 and 4 at 4.00 Å)", "Pu": "6 Cl (4 at 2.81 and 2 at 2.84 Å) [PuCl₆ octahedron]", "Cl1": "2 Pu at 2.81 Å (180° apart) and 4 Cs at 3.71 Å", "Cl2": "1 Pu at 2.84 Å and 5 Cs (1 at 3.41 and 4 at 4.00 Å)"}, "lowest_mixture_of_other_formulas": [{"formula": "Cs3PuCl6", "space_group": "C2/c", "share_of_atoms": 0.952, "formation_energy_eV_per_atom": -2.399, "structure_is_by_analogy": true}, {"formula": "Pu", "share_of_atoms": 0.048}], "energy_above_that_mixture_meV_per_atom": 17}, "structure": {"cell": {"a": 5.625, "c": 17.332}, "sites": [["Cs", "4e", 0, 0, 0.3606], ["Pu", "2a", 0, 0, 0], ["Cl", "4c", 0, 0.5, 0], ["Cl", "4e", 0, 0, 0.1638]], "relaxed_in": "r²SCAN+U (U = 1 eV on Pu)", "before_relaxation": {"source": "a calculated one from the Alexandria database", "space_group": "I4/mmm", "cell": {"a": 5.572, "c": 17.578}, "sites": [["Cs", "4e", 0, 0, 0.3574], ["Pu", "2a", 0, 0, 0], ["Cl", "4c", 0, 0.5, 0], ["Cl", "4e", 0, 0, 0.1616]]}}, "notes_on_the_results": {"notes": ["Through its 6 Cl, Pu shares corners with 4 Pu (Pu–Cl–Pu 180°). That count leaves out Cs.", "The lowest calculated mixture of competing phases rests on the fitted energy of Pu, with which that metal's compounds can be off by 1 eV for each of its atoms. Alloys and other metal-rich compounds of Pu are left out in r²SCAN+U, and one of them might lower the mixture.", "The magnetic order is undecided, since the lowest states are too close to rank with confidence.", "Occupations of the f shells' natural orbitals, out of 1 for each spin, with U = 1 eV on Pu: Pu, majority 1.00, 0.99 × 3, 0.96 × 2, 0.03 and minority 0.02 × 3, 0.01 × 3, 0.00. These 5f orbitals are found without spin–orbit coupling, which would mix them, so the real states are combinations of them.", "The electrons with a U may settle in several states, and this is the lowest that a search found in this cell.", "The band gap is direct, at Γ. Both edges of the gap belong to the majority spin.", "With spin–orbit coupling any gap is at most 0.03 eV."]}, "run_times": {"relaxation_and_ground_state": ["The learned potential PET-OMat, first guess at the structure, which DFT may not use (7 atoms): 9 s on 4 vCPUs (Intel Xeon).", "r²SCAN+U single point, 11 runs (spin-polarised): from 15 s (7 atoms, 32 k-points, light settings) to 75 s (7 atoms, 256 k-points) on 4 vCPUs (Intel Xeon), summing to 5.6 min.", "r²SCAN+U single point, 2 runs (spin-polarised, light settings): 14 s (14 atoms, 36 k-points) and 94 s (28 atoms, 64 k-points) on 16 vCPUs (Intel Xeon).", "r²SCAN+U search for the lowest filling of the orbitals, 2 runs (7 atoms, 9 k-points, spin-polarised, light settings): 11 to 61 s each on 4 vCPUs (Intel Xeon).", "r²SCAN+U relaxation (7 atoms, 64 k-points, spin-polarised, 6 steps): 2.2 min on 4 vCPUs (Intel Xeon).", "r²SCAN+U relaxation, 3 runs (spin-polarised): from 32 s (7 atoms, 147 k-points, 3 steps) to 2.0 min (14 atoms, 100 k-points, 2 steps) on 16 vCPUs (Intel Xeon), summing to 3.5 min.", "r²SCAN+U single point with band energies (7 atoms, 200 k-points, bands at 58 k-points, spin-polarised): 14 s on 16 vCPUs (Intel Xeon).", "r²SCAN+U single point with band energies, 2 runs (7 atoms, spin-polarised): 34 s (75 k-points, bands at 8 k-points) and 58 s (200 k-points, bands at 3 k-points) on 4 vCPUs (Intel Xeon).", "r²SCAN+U+SOC single point with band energies (7 atoms, 75 k-points, bands at 8 k-points): 47 s on 16 vCPUs (Intel Xeon).", "Together these used 2.4 vCPU-hours."]}}